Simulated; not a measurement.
{"formula": "NaCo2(SO3)2(OH)·H2O", "space_group": "P-1", "property": "band gap and magnetic moments under pressure", "method": {"name": "r²SCAN+U+rVV10 (U = 2.3 eV on Co), from cells of slightly less and more volume with the shape and atoms relaxed, at 0 K", "program": "dft", "known_error": "In our tests of r²SCAN on nine mostly stiff crystals without moments, the gap's dE/d ln V was on average 1.0 eV from the measured one and its dE/dP 7 meV per GPa, though a soft crystal's error per GPa can be many times that, and those tests say nothing of a magnet's slopes."}, "notes": ["Its molecules, chains or layers are only weakly bound to one another, so the modulus, and any slope per GPa, is rough.", "The remaining notes are on the crystal's structure and ground state.", "In our tests on oxides, the gap in r²SCAN with a U missed measured ones by 0.5 eV on average, and was about as often too wide as too narrow.", "r²SCAN+U+rVV10 can choose the wrong magnetic order, or give one to a crystal that really has none."], "caution": "Some of these results are doubtful; see the notes after them.", "values": {"gap_slope_with_pressure_meV_per_GPa": -16.6, "gap_slope_with_log_volume_eV": 0.77, "least_direct_gap_slope_with_log_volume_eV": 1.26, "log_moment_slope_with_log_volume": 0.02, "hydrostatic_bulk_modulus_GPa": 46.6}, "structure": {"cell": {"a": 6.283, "b": 7.711, "c": 8.779, "alpha": 100.19, "beta": 109.44, "gamma": 112.18}, "sites": [["Na", "2i", 0.0752, 0.1807, 0.4131], ["Co", "1a", 0, 0, 0], ["Co", "1d", 0.5, 0, 0], ["Co", "2i", 0.3169, 0.8293, 0.3085], ["H", "2i", 0.0519, 0.5541, 0.771], ["H", "2i", 0.1147, 0.7116, -0.0029], ["H", "2i", 0.2002, 0.4495, 0.2258], ["S", "2i", 0.2527, 0.2573, 0.7993], ["S", "2i", 0.4352, 0.6938, 0.6531], ["O", "2i", 0.0172, 0.8359, 0.351], ["O", "2i", 0.09, 0.5135, 0.201], ["O", "2i", 0.2107, 0.8519, 0.0695], ["O", "2i", 0.2289, 0.0791, 0.8672], ["O", "2i", 0.2891, 0.2565, 0.2308], ["O", "2i", 0.3186, 0.741, 0.7727], ["O", "2i", 0.4121, 0.2592, 0.702], ["O", "2i", 0.4717, 0.8581, 0.5716]], "relaxed_in": "r²SCAN+U+rVV10 (U = 2.3 eV on Co)", "starting_structure": "a measured one from the Crystallography Open Database"}, "ground_state": {"method": "r²SCAN+U+rVV10", "program": "dft", "energy_above_hull_meV_per_atom": 78, "band_gap_eV": 3.31, "magnetic_order": "ferrimagnetic"}, "notes_on_the_results": {"notes": ["With 2% less and more volume (steps of 0.02 in ln V), and the shape and atoms relaxed, in the same magnetic order, the pressure changes by +1.00 and −0.86 GPa, which is a bulk modulus of 46.6 GPa. Each 1% of volume changes a by 0.20%, b by 0.45% and c by 0.18%, and the angles too.", "The r²SCAN+U+rVV10 gap changes by −15 meV when squeezed and by +16 meV when stretched, so dE/d ln V is 0.77 eV and dE/dP is −16.6 meV per GPa.", "The least direct gap changes by −25 meV when squeezed and by +25 meV when stretched, so its dE/d ln V is 1.26 eV and its dE/dP is −27.0 meV per GPa.", "The integral of the spin density's size, which is 0.37 μB per atom, changes by −0.05% when squeezed and by +0.04% when stretched, so d ln m/d ln V is 0.02.", "A slope of under 1 eV in the volume is within the method's error, so even its sign is unsure.", "The remaining notes are on the crystal's structure and ground state.", "Its opposed Co moments are equal, as in an antiferromagnet, and it counts as ferrimagnetic only because no symmetry relates their sites."]}, "run_times": {"this_property": ["r²SCAN+U+rVV10 relaxation in a fixed cell, 9 runs (32 atoms, 120 k-points, spin-polarised): from 1.9 min (4 steps) to 5.3 min (7 steps) on 16 vCPUs (AMD EPYC), summing to 28 min.", "r²SCAN+U+rVV10 single point with band energies, 3 runs (32 atoms, 120 k-points, bands at 76 k-points, spin-polarised): 52 to 63 s each on 16 vCPUs (AMD EPYC), summing to 2.9 min.", "Together these used 8.2 vCPU-hours."]}}